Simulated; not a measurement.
{"formula": "Y3Ag4ScS8", "space_group": "R-3m", "property": "refractive index and optical absorption", "method": {"name": "r²SCAN+rVV10 by independent particles, moved to HSE06's gap, without excitons, local fields, phonons or spin–orbit coupling", "program": "dft", "known_error": "In our tests on 54 crystals with direct gaps over 1.2 eV, it missed the refractive index measured below the gap by 3% on average, while Abbe numbers were about a quarter too high, and absorption near the edge was often only half the measured."}, "notes": ["The onsets share the error of HSE06's gap. In our tests on 80 compounds of Cu or Ag, HSE06 missed the measured gap by 0.35 eV on average, and was usually too narrow.", "Coordinates of k are in the reciprocal axes of the conventional cell.", "The remaining notes are on the crystal's structure and ground state.", "r²SCAN+rVV10 puts Cu's and Ag's filled d levels too high, so such a compound's gap is typically 0.6 to 1.1 eV too narrow, and can close."], "values": {"refractive_index_at_long_wavelengths": 2.59, "electronic_permittivity": 6.72, "refractive_index_at_589_nm": 2.77, "refractive_index_at_589_nm_by_polarisation": {"across c": 2.81, "along c": 2.68}, "birefringence_at_long_wavelengths": 0.094, "birefringence_at_589_nm": 0.133, "abbe_number": null, "onset_of_direct_absorption_at_1_per_μm_eV": 3.02, "onset_above_band_gap_eV": 0.33, "onset_of_direct_absorption_at_10_per_μm_eV": 3.29, "direct_absorption_at_589_nm_per_μm": 0, "efficiency_of_an_ideal_solar_cell_0.5_μm_thick_by_direct_absorption_percent": 4.4}, "structure": {"cell": {"a": 7.877, "c": 18.436}, "sites": [["Ag", "3a", 0, 0, 0], ["Ag", "9e", 0.5, 0, 0], ["Y", "9d", 0.5, 0, 0.5], ["Sc", "3b", 0, 0, 0.5], ["S", "6c", 0, 0, 0.2475], ["S", "18h", 0.1613, 0.8387, 0.579]], "relaxed_in": "r²SCAN+rVV10", "starting_structure": "a calculated one from the Alexandria database"}, "ground_state": {"method": "r²SCAN+rVV10", "program": "dft", "energy_above_hull_meV_per_atom": 38, "magnetic_order": "none"}, "notes_on_the_results": {"notes": ["Every transition is moved up by 0.76 eV, which makes the least direct gap 2.71 eV, as in HSE06. The band gap in HSE06 is 2.68 eV, and without phonons nothing is absorbed between the two.", "The transition across r²SCAN+rVV10's least direct gap, at the zone-boundary point k = (0, 0, 1.5), is weak: its Kane energy 2|p|²/m is 0.05 eV, as a mean over polarisations (0.07 across c and 0.00 along c). That is summed over the 2 transitions within about 0.03 eV of the lowest. The first transition at that point whose mean Kane energy is 1 eV or more lies 0.54 eV higher.", "Direct absorption that is under 1 per μm, but can still matter in a thick piece, begins at the least direct gap of 2.71 eV.", "Some polarisation reaches 1 per μm at 2.97 eV, and at 3.12 eV all of them do, a spread of 0.15 eV. By axis, it is first reached at 2.97 eV across c and 3.12 eV along c.", "Up to 10 eV, the mean ε₂, smoothed, has a peak of 10 at 6.9 eV.", "The mean index rises by 0.1598 from 656 to 486 nm, for an Abbe number of 11.1, which doesn't count, since the crystal absorbs at or near those wavelengths.", "Sunlight (AM1.5G) offers 4.2 mA/cm² above the band gap of 2.68 eV, of which a film 500 nm thick on a mirror, with no reflection at its front, absorbs 2.0. With only the radiative loss of a perfect absorber with that gap, a film's efficiency would be 4.4%.", "The remaining notes are on the crystal's structure and ground state.", "The crystal's relaxation began in space group C2/m with 16 atoms in the primitive cell, and ended within 0.03 Å of the higher symmetry of space group R-3m."]}, "run_times": {"this_property": ["HSE06 single point with band energies (16 atoms, 3×3×3 k-mesh, bands at 4 k-points): 27 s on 16 vCPUs (AMD EPYC).", "r²SCAN+rVV10 single point with independent-particle optics, 2 runs (16 atoms, 4×4×4 k-mesh): 28 s (1 k-point for the optics, 47 empty bands) and 7.7 min (84 empty bands) on 4 vCPUs (AMD EPYC).", "Together these used 40 vCPU-minutes."]}}